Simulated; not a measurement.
{"formula": "SrCoSn2", "space_group": "Cmcm", "property": "electric field gradients and quadrupole couplings", "method": {"name": "r²SCAN", "program": "dft", "known_error": "In our tests on 74 crystals, none a known magnet or with a U, 83 quadrupole couplings lay typically 10% from the measured ones, but small ones can be far off, and in four salts with nearly degenerate d orbitals Fe's Mössbauer splittings were mostly 1.6 to 3 times too large."}, "notes": ["The gradients are for atoms at rest. Vzz is the tensor's principal value of largest size. A coupling is the size of eQVzz/h, for the isotope's tabulated quadrupole moment Q (Stone, IAEA, INDC(NDS)-0833, 2021).", "Spin–orbit coupling is left out, which can move the gradients at and beside Sn. In our tests it moved some heavy elements' by next to nothing, and Bi's in Bi₂Se₃ by over half.", "The gradients are those of the magnetic state, whose order, uneven filling of the orbitals or slight distortion can give a site a gradient or an asymmetry that the structure's symmetry forbids. Where it makes a site's atoms differ, the largest is given. An NQR line leaves out the hyperfine field of that order, which would split it.", "The remaining notes are on the crystal's structure and ground state.", "r²SCAN puts the magnetic metals Cr, Fe and Co too low in energy beside many of their compounds, so one that has been made can seem unstable, most of all where that element is among its competing phases.", "A non-collinear magnetic order, of which none was calculated, may be lower.", "r²SCAN can give a metal moments that are too large, or that the real one lacks, and can choose the wrong order."], "caution": "Some of these results are doubtful; see the notes after them.", "structure": {"cell": {"a": 4.231, "b": 11.944, "c": 7.516}, "sites": [["Sr", "4c", 0, 0.057, 0.25], ["Co", "4c", 0, 0.7837, 0.25], ["Sn", "8f", 0, 0.3384, 0.0534]], "relaxed_in": "r²SCAN", "starting_structure": "a guess, made by putting other elements into a known structure and scaling its cell"}, "values": {"sites": {"Sr": {"Vzz_1e21_V_per_m2": -4.23, "asymmetry": 0.73, "isotope": "87Sr", "quadrupole_coupling_size_MHz": 31.2, "highest_NQR_line_MHz": 4.97}, "Co": {"Vzz_1e21_V_per_m2": -4.65, "asymmetry": 0.16, "Vzz_axis": "along a", "isotope": "59Co", "quadrupole_coupling_size_MHz": 47.2, "highest_NQR_line_MHz": 10.1}, "Sn": {"Vzz_1e21_V_per_m2": 12.5, "asymmetry": 0.27}}}, "ground_state": {"method": "r²SCAN", "program": "dft", "energy_above_hull_meV_per_atom": 155, "magnetic_order": "antiferromagnetic"}, "notes_on_the_results": {"notes": ["By Löwdin's projections, Co's d orbitals hold 8.00 electrons, and dxy + dx²−y² − (dxz + dyz)/2 − dz² is −0.13, with z along the axis of Vzz. These counts move charge from anions to cations, so they compare only between sites with like neighbours, and to about 0.03 electron. A positive imbalance makes Vzz more positive, but uneven p orbitals, which aren't counted, often outweigh it.", "At Sr and Sn, a coarser mesh of k-points may change the gradient by up to a quarter, or by 0.04 × 10²¹ V/m² where it is small.", "The remaining notes are on the crystal's structure and ground state.", "Another structure of this formula, one built by analogy with a form of SrNiSn₂, in space group Cmcm too but with its atoms arranged differently, lies 35 meV per atom below the crystal."]}, "run_times": {"this_property": ["r²SCAN single point with electric field gradients, 2 runs (16 atoms, spin-polarised): 50 s (240 k-points) and 62 s (504 k-points) on 16 vCPUs (AMD EPYC).", "r²SCAN single point (16 atoms, 240 k-points, spin-polarised): 53 s on 16 vCPUs (AMD EPYC).", "Together these used 44 vCPU-minutes."]}}